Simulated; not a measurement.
{"material": "amorphous SiO₂/largely crystalline HfO₂ with an oxide layer of 50% Ce and 50% Sc", "family": "dipole layers between amorphous silica and largely crystalline hafnia", "design": {"dopant": "Sc", "codopant": "Ce", "share": 50}, "added_cations_1e14_per_cm2": {"Ce": 3.63, "Sc": 3.63}, "method": "Learned potentials made this structure. NEP89 quenched the two films, and PET-MAD relaxed them, and then, with every mass set to 25 u, melted the middle of the stack at 5000 K, held it at 3200 K for 4.5 ps, cooled it to 1400 K in 9 ps and then to 100 K, and relaxed it. r²SCAN at 500 eV (PAW, Γ point, dipole correction) then relaxed it for up to 12 steps, towards 0.12 eV/Å. Atoms tagged 0 stayed where the potentials put them, and those tagged 2 moved as one body. The undoped stacks' and crystalline oxides' values were calculated beforehand in the DFT code, with the same PAW files. A threshold shift is the vacuum step of a blank, which is the same stack with a layer of HfO₂, less this stack's.", "check_against_measurements": "This method missed its check: for six elements, differences between mean shifts were 0.32 V off, where 0.25 was allowed and predicting no change gives 0.44. That supports a large change's direction, and not its size. The other quantities are unchecked. No measured shift was compared for Ce. Measured with Sc alone, in other stacks: −0.05 V for a whole film of its oxide, with fixed charge taken out (Adachi et al., ECS Transactions 11(4), 157, 2007).", "limits": "There is no silicon channel, gate metal or fixed charge, and the layer was put at the interface by hand. The potentials have no explicit long-range electrostatics. PET-MAD's energies favour large dipoles more than r²SCAN's do, so it probably exaggerates differences between layers. The slab's free faces can set its gap. The melt's height is fixed by an assumed volume for each oxide, which the added thickness mostly repeats.", "note": "This is one small glass. Its step scatters from glass to glass by 0.6 to 1.2 V, depending on the layer, so only the mean of many is a prediction. A state's shares are as the DFT code divides it among the atoms, and another division would give other shares.", "zero_of_the_shifts": "The blank only adds HfO₂ to HfO₂, which should shift nothing, yet its vacuum step lies 0.26 ± 0.05 V from that of the stack with no layer, for an unknown cause. So the zero of these shifts is unsure by about that much, and those from the blank were mostly more negative than the measured ones.", "threshold_shift_of_all_cells_V": {"mean": -0.417, "standard_error": 0.062, "cells": 126, "mean_from_the_stack_with_no_layer": -0.152}, "r2SCAN": {"vacuum_step_hafnia_less_silica_eV": -1.734, "slab_gap_eV": 1.496, "highest_filled_state_shares": {"Si": 0.0, "O": 0.93, "Hf": 0.05, "Sc": 0.01, "Ce": 0.01}, "lowest_empty_state_shares": {"Si": 0.0, "O": 0.04, "Hf": 0.0, "Sc": 0.0, "Ce": 0.96}, "threshold_shift_V": 0.129, "largest_force_left_eV_per_angstrom": 0.112, "dopants": {"Ce": {"effective_coordination_number": 4.69, "oxygen_bond_angstrom": 2.149, "share_of_its_oxygens_on_Si": 0.33, "share_of_its_oxygens_on_Hf": 0.71}, "Sc": {"effective_coordination_number": 5.4, "oxygen_bond_angstrom": 2.113, "share_of_its_oxygens_on_Si": 0.59, "share_of_its_oxygens_on_Hf": 0.59}}, "Si_O_Si_bridges": 38, "oxygens_on_one_Si": 20, "O_O_bonds": 0}, "structure_from_the_learned_potentials": {"cell_angstrom": [10.5, 10.5, 29.0], "elements": "Si Si O O Si O O Si O Si Si Si O O O O Si Si O O O O Si O O O O O Si O Si O O O O O Si O Si O Si O O O O O O O O O Si O Si Si Si Si O Si O O O O O Si Si O O O O O O Si O Hf O Hf O O O O O O O O O Hf O Hf Hf O O O O O O Hf Hf O Hf Hf O O O O O O Hf Hf O Hf Hf Hf O O Hf O Hf O O Hf O Hf O O Hf Hf O Hf O O O O O O Hf O O O O Hf O Hf O O Sc O Ce Ce O O O Ce Sc Sc Sc O O O O O O O O Ce O O", "tags": "0110000100011010001011010101101001010110101110000001011100011110110101012221211111212112122112121111211222211121222122222222121122211122112211111111111111111111111111", "positions_angstrom": [[4.136, 7.156, 6.281], [5.58, 7.684, 13.445], [7.694, 2.562, 10.889], [8.192, 3.64, 8.599], [0.783, 10.255, 5.933], [3.46, 0.611, 8.965], [5.888, 6.121, 8.5], [4.3, 5.603, 15.237], [10.328, 5.417, 7.878], [1.398, 2.364, 6.427], [1.23, 7.497, 5.852], [3.482, 8.326, 16.541], [8.21, 9.875, 11.801], [1.045, 3.868, 6.003], [2.926, 0.22, 11.624], [9.166, 0.664, 8.798], [3.33, 0.616, 7.358], [4.938, 7.411, 8.896], [4.704, 9.0, 12.96], [4.761, 0.127, 6.818], [0.292, 0.465, 16.143], [6.776, 7.158, 12.517], [5.347, 4.935, 7.478], [3.367, 4.259, 15.177], [4.253, 4.158, 8.387], [4.613, 6.42, 13.863], [7.31, 9.97, 7.034], [3.344, 5.008, 10.781], [1.028, 6.792, 13.103], [4.71, 5.647, 6.162], [8.673, 3.637, 10.155], [0.608, 2.029, 7.808], [0.932, 1.259, 5.298], [2.768, 2.619, 10.204], [3.703, 7.352, 7.84], [5.658, 5.023, 15.882], [5.804, 9.42, 7.102], [5.221, 3.24, 10.834], [0.029, 1.184, 14.64], [8.168, 1.87, 6.653], [10.454, 1.595, 9.202], [9.794, 10.191, 6.529], [0.454, 4.494, 16.077], [6.266, 1.646, 12.879], [2.185, 7.117, 12.0], [0.265, 6.257, 5.409], [1.03, 7.616, 7.482], [5.348, 8.243, 6.034], [2.071, 10.156, 6.951], [5.714, 8.797, 8.606], [7.937, 3.423, 7.026], [10.121, 2.867, 10.109], [8.584, 0.428, 7.276], [2.588, 0.996, 10.285], [3.929, 3.74, 9.987], [2.775, 6.496, 10.626], [6.418, 3.913, 6.849], [10.377, 4.962, 6.316], [2.784, 7.264, 5.424], [4.118, 7.38, 10.29], [1.499, 6.431, 9.652], [3.73, 9.409, 15.405], [9.32, 4.313, 14.194], [0.256, 6.779, 8.647], [6.445, 2.902, 11.845], [8.708, 5.003, 10.967], [2.973, 2.084, 6.728], [9.682, 7.69, 9.41], [0.846, 8.879, 5.082], [7.524, 5.993, 17.759], [8.918, 4.305, 6.071], [0.428, 4.112, 14.485], [3.586, 0.379, 23.854], [10.205, 7.376, 22.39], [6.072, 2.127, 22.09], [8.623, 5.512, 19.782], [6.069, 5.626, 22.098], [2.366, 7.553, 19.799], [4.436, 8.568, 17.901], [9.908, 7.313, 16.408], [7.995, 6.328, 14.924], [6.882, 4.065, 12.924], [0.82, 9.125, 22.098], [9.819, 2.212, 18.176], [0.818, 5.627, 22.104], [0.707, 0.729, 18.253], [10.014, 7.09, 12.593], [2.292, 2.128, 23.482], [0.334, 8.976, 15.528], [8.834, 3.876, 23.859], [8.795, 2.132, 21.895], [7.603, 0.453, 19.572], [10.091, 0.441, 20.216], [3.548, 2.134, 21.898], [9.886, 3.914, 20.328], [10.205, 3.877, 22.387], [3.564, 2.015, 19.671], [4.387, 3.84, 20.229], [7.889, 8.063, 15.903], [8.688, 2.123, 19.818], [6.07, 9.126, 22.095], [4.853, 7.448, 20.26], [7.408, 8.754, 17.768], [3.546, 9.125, 21.902], [3.583, 3.876, 23.857], [8.792, 5.626, 21.902], [2.291, 5.625, 23.487], [3.622, 9.174, 19.776], [6.215, 8.41, 14.843], [8.652, 9.291, 19.635], [2.291, 9.125, 23.486], [3.477, 2.404, 15.861], [8.834, 0.379, 23.849], [8.832, 7.376, 23.86], [7.54, 9.125, 23.483], [9.995, 7.268, 20.178], [10.208, 0.377, 22.382], [6.393, 3.875, 23.908], [3.543, 5.626, 21.9], [7.542, 2.128, 23.479], [3.583, 7.376, 23.855], [4.958, 0.377, 22.384], [6.395, 0.378, 23.908], [1.143, 3.875, 23.914], [3.572, 5.711, 19.798], [7.54, 5.625, 23.485], [7.523, 7.404, 20.018], [9.02, 5.251, 16.27], [1.145, 0.378, 23.908], [1.142, 7.379, 23.918], [6.392, 7.377, 23.911], [0.907, 2.563, 14.316], [4.678, 0.362, 20.28], [4.356, 2.455, 17.809], [4.954, 3.876, 22.383], [8.794, 9.123, 21.9], [1.671, 2.406, 19.461], [2.055, 5.234, 18.646], [0.82, 2.128, 22.095], [4.955, 7.374, 22.384], [1.864, 2.203, 16.966], [6.17, 7.35, 18.592], [7.441, 3.783, 19.48], [3.627, 6.746, 16.2], [2.764, 9.852, 13.38], [0.729, 10.427, 13.812], [9.628, 9.019, 11.134], [6.116, 3.894, 17.635], [4.993, 5.69, 18.411], [8.981, 1.54, 14.408], [7.93, 3.583, 16.411], [5.585, 0.218, 14.346], [8.189, 5.766, 12.766], [0.834, 3.702, 18.126], [7.558, 2.887, 14.523], [10.178, 9.359, 18.244], [1.898, 8.519, 16.95], [5.759, 1.998, 15.558], [2.488, 0.054, 18.956], [1.191, 5.247, 13.606], [0.971, 0.628, 10.029], [1.457, 7.946, 14.192], [9.9, 5.317, 18.211], [0.753, 7.176, 18.422], [8.968, 9.303, 14.958], [3.538, 1.093, 14.306]]}, "structure_after_r2SCAN": {"cell_angstrom": [10.5, 10.5, 29.0], "elements": "Si Si O O Si O O Si O Si Si Si O O O O Si Si O O O O Si O O O O O Si O Si O O O O O Si O Si O Si O O O O O O O O O Si O Si Si Si Si O Si O O O O O Si Si O O O O O O Si O Hf O Hf O O O O O O O O O Hf O Hf Hf O O O O O O Hf Hf O Hf Hf O O O O O O Hf Hf O Hf Hf Hf O O Hf O Hf O O Hf O Hf O O Hf Hf O Hf O O O O O O Hf O O O O Hf O Hf O O Sc O Ce Ce O O O Ce Sc Sc Sc O O O O O O O O Ce O O", "tags": "0110000100011010001011010101101001010110101110000001011100011110110101012221211111212112122112121111211222211121222122222222121122211122112211111111111111111111111111", "positions_angstrom": [[4.136, 7.156, 6.281], [5.63, 7.72, 13.27], [7.726, 2.609, 10.862], [8.192, 3.64, 8.599], [0.783, 10.255, 5.933], [3.46, 0.611, 8.965], [5.888, 6.121, 8.5], [4.332, 5.632, 15.037], [10.328, 5.417, 7.878], [1.398, 2.364, 6.427], [1.23, 7.497, 5.852], [3.541, 8.343, 16.356], [8.074, 9.917, 11.729], [1.045, 3.868, 6.003], [2.942, 0.225, 11.582], [9.166, 0.664, 8.798], [3.33, 0.616, 7.358], [4.938, 7.411, 8.896], [4.779, 9.048, 12.786], [4.761, 0.127, 6.818], [0.336, 0.569, 15.973], [6.828, 7.208, 12.341], [5.347, 4.935, 7.478], [3.393, 4.299, 14.941], [4.253, 4.158, 8.387], [4.647, 6.466, 13.673], [7.31, 9.97, 7.034], [3.32, 5.031, 10.784], [1.022, 6.874, 13.006], [4.71, 5.647, 6.162], [8.723, 3.657, 10.125], [0.608, 2.029, 7.808], [0.932, 1.259, 5.298], [2.758, 2.636, 10.198], [3.703, 7.352, 7.84], [5.68, 5.029, 15.69], [5.804, 9.42, 7.102], [5.224, 3.289, 10.784], [0.083, 1.246, 14.456], [8.168, 1.87, 6.653], [10.46, 1.59, 9.195], [9.794, 10.191, 6.529], [0.516, 4.538, 15.894], [6.305, 1.733, 12.798], [2.19, 7.254, 11.932], [0.265, 6.257, 5.409], [1.03, 7.616, 7.482], [5.348, 8.243, 6.034], [2.071, 10.156, 6.951], [5.714, 8.797, 8.606], [7.937, 3.423, 7.026], [10.149, 2.86, 10.109], [8.584, 0.428, 7.276], [2.583, 1.016, 10.263], [3.905, 3.767, 9.974], [2.778, 6.525, 10.603], [6.418, 3.913, 6.849], [10.377, 4.962, 6.316], [2.784, 7.264, 5.424], [4.13, 7.391, 10.289], [1.493, 6.441, 9.65], [3.778, 9.385, 15.183], [9.356, 4.354, 14.047], [0.256, 6.779, 8.647], [6.461, 2.985, 11.768], [8.784, 5.042, 10.891], [2.973, 2.084, 6.728], [9.67, 7.697, 9.389], [0.846, 8.879, 5.082], [7.601, 6.058, 17.582], [8.918, 4.305, 6.071], [0.47, 4.159, 14.303], [3.688, 0.466, 23.645], [10.308, 7.464, 22.182], [6.174, 2.214, 21.882], [8.712, 5.58, 19.586], [6.171, 5.713, 21.889], [2.468, 7.621, 19.604], [4.517, 8.621, 17.684], [9.932, 7.364, 16.251], [8.029, 6.362, 14.767], [6.892, 4.149, 12.841], [0.922, 9.212, 21.889], [9.916, 2.304, 17.978], [0.92, 5.715, 21.895], [0.806, 0.818, 18.053], [10.012, 7.173, 12.5], [2.395, 2.215, 23.274], [0.336, 9.066, 15.44], [8.936, 3.963, 23.65], [8.897, 2.219, 21.686], [7.712, 0.537, 19.363], [10.197, 0.513, 19.997], [3.65, 2.221, 21.69], [9.996, 4.002, 20.124], [10.307, 3.964, 22.179], [3.647, 2.087, 19.483], [4.499, 3.92, 20.012], [7.933, 8.104, 15.726], [8.793, 2.205, 19.616], [6.172, 9.213, 21.886], [4.957, 7.538, 20.056], [7.481, 8.839, 17.583], [3.648, 9.212, 21.693], [3.686, 3.963, 23.648], [8.894, 5.713, 21.693], [2.394, 5.713, 23.278], [3.717, 9.256, 19.566], [6.249, 8.42, 14.681], [8.75, 9.373, 19.415], [2.393, 9.212, 23.277], [3.57, 2.463, 15.668], [8.936, 0.466, 23.64], [8.935, 7.464, 23.652], [7.643, 9.212, 23.274], [10.092, 7.365, 19.968], [10.311, 0.464, 22.173], [6.495, 3.962, 23.699], [3.645, 5.713, 21.692], [7.644, 2.215, 23.27], [3.685, 7.463, 23.647], [5.06, 0.464, 22.175], [6.497, 0.466, 23.7], [1.245, 3.962, 23.706], [3.665, 5.788, 19.597], [7.642, 5.712, 23.277], [7.618, 7.486, 19.835], [9.075, 5.295, 16.104], [1.248, 0.465, 23.7], [1.245, 7.466, 23.709], [6.494, 7.464, 23.702], [0.951, 2.617, 14.099], [4.776, 0.436, 20.072], [4.417, 2.55, 17.627], [5.057, 3.963, 22.174], [8.897, 9.21, 21.691], [1.759, 2.474, 19.261], [2.151, 5.304, 18.456], [0.923, 2.216, 21.886], [5.057, 7.462, 22.176], [1.955, 2.263, 16.765], [6.269, 7.43, 18.412], [7.544, 3.857, 19.293], [3.654, 6.761, 16.02], [2.765, 9.79, 13.272], [0.762, 10.456, 13.674], [9.485, 9.054, 11.063], [6.159, 3.966, 17.485], [5.072, 5.784, 18.207], [9.034, 1.59, 14.242], [7.969, 3.635, 16.27], [5.613, 0.233, 14.159], [8.219, 5.808, 12.652], [0.926, 3.776, 17.929], [7.597, 2.916, 14.395], [10.266, 9.424, 17.996], [1.975, 8.596, 16.793], [5.787, 1.995, 15.429], [2.579, 0.128, 18.76], [1.204, 5.314, 13.431], [0.975, 0.62, 10.014], [1.441, 7.988, 14.127], [9.991, 5.385, 18.024], [0.847, 7.228, 18.232], [8.985, 9.38, 14.818], [3.59, 1.086, 14.178]]}, "run_times": ["melt and quench of 2 cells with the learned potential PET-MAD, 64 runs (166 atoms): 2,159 to 4,455 s each on 4 vCPUs (AMD EPYC, Intel Xeon).", "r²SCAN relaxation, 127 runs (166 atoms): 387 to 5,953 s each on 16 vCPUs (AMD EPYC, Intel Xeon).", "HSE06 single point, 4 runs (166 atoms): 468 to 1,099 s each on 16 vCPUs (AMD EPYC, Intel Xeon)."]}